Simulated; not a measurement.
{"formula": "TiGe2O6", "space_group": "C2/c", "property": "quasiparticle band gap", "method": {"name": "G₀W₀ from r²SCAN with the DFT code's correction for the incomplete basis, without phonons or spin–orbit coupling, but for the values that name the coupling", "program": "The DFT code, with the basis correction from", "known_error": "In our tests on 28 compounds of Ti, V or Cr, G₀W₀ from r²SCAN with the basis correction and the self-energy's diagonal alone missed 9 measured band gaps by 0.3 eV on average (by 6% in the median) and by 0.9 at worst, and was too wide in 7 and too narrow in 2. It lay from 0.27 eV below to 2.61 eV above the 19 measured optical gaps, which excitons can lower, and differed from them by 32% in the median. Spin–orbit coupling was included in 24 of those tests."}, "notes": ["For the gap with spin–orbit coupling, each band edge is moved as the coupling moves it in r²SCAN.", "Excitons absorb light below this gap: by some tens of meV in a covalent semiconductor, by up to several tenths of an eV in an oxide, and by 1 to 4 eV where molecular ions or separate groups, such as NO₂⁻ or VO₄³⁻, hold them.", "Coordinates of k are in the reciprocal axes of the conventional cell."], "structure": {"cell": {"a": 9.968, "b": 8.89, "c": 5.554, "beta": 109.84}, "sites": [["Ti", "4e", 0, 0.1019, 0.25], ["Ge", "8f", 0.2049, 0.4139, 0.2571], ["O", "8f", 0.1075, 0.0681, 0.6252], ["O", "8f", 0.1346, 0.4768, 0.9442], ["O", "8f", 0.1418, 0.23, 0.2448]], "relaxed_in": "r²SCAN", "starting_structure": "a calculated one from the Alexandria database"}, "values": {"band_gap_eV": 5.82, "gap_type": "indirect", "valence_top_at": "zone-boundary point k = (1, 0, 0)", "conduction_bottom_at": "near k = (0, 0.62, 0)", "least_direct_gap_eV": 5.88, "least_direct_gap_at": "zone-boundary point k = (1, 0, 0)", "numerical_error_eV": 0.25, "quasiparticle_weight_at_valence_top": 0.76, "quasiparticle_weight_at_conduction_bottom": 0.75, "gap_between_the_same_states_in_r²SCAN_eV": 3.89, "gap_between_the_same_states_with_bare_exchange_eV": 16.5, "band_gap_with_spin_orbit_eV": 5.82, "least_direct_gap_with_spin_orbit_eV": 5.88}, "ground_state": {"method": "r²SCAN", "program": "dft", "energy_above_hull_meV_per_atom": 51, "band_gap_eV": 3.81, "magnetic_order": "none"}, "notes_on_the_results": {"notes": ["At their nearest, the two edges' k-points lie 0.27 Å⁻¹ apart.", "On 32 k-points, with the screening and the empty bands cut off at 100 eV, G₀W₀'s gap is an unconverged 5.88 eV between the final edge states. Extrapolating the mesh, from 16 and 32 points, changes that by −0.01 eV. The DFT code's own correction for the incomplete basis, taken from two further runs on that finer mesh, one without it and one with it and with the program's own choice of bands and screening cutoff, changes it by −0.06 eV. An edge lies between the mesh's points, where the correction is interpolated. The numerical error is about ±0.25 eV, mostly from the basis. The basis's share of that error isn't measured for this crystal, but is taken as 40% of the correction, and at least 0.25 eV.", "The compact d levels of Ti converge very slowly with the basis in GW, so where they form a band edge, the gap rests on the DFT code's correction for that basis, and may be off by a few tenths of an eV. Its accuracy isn't established for Ti, where the error may be larger.", "Spin–orbit coupling changes r²SCAN's gap by under 0.02 eV.", "As is usual, this G₀W₀ takes only the self-energy's diagonal, and linearises the quasiparticle equation. The weights Z are from the runs without the basis correction.", "The DFT code gives the quasiparticle levels and their correction for the basis, and our own scripts extrapolate them in k-points and interpolate them onto a denser mesh of k-points."]}, "run_times": {"this_property": ["G₀W₀@r²SCAN quasiparticle energies with their ground state (18 atoms, 16 k-points, 602 bands, 100 eV screening cutoff): 47 s on 4 vCPUs (Intel Xeon).", "G₀W₀@r²SCAN quasiparticle energies with their ground state (18 atoms, 32 k-points, 602 bands, 100 eV screening cutoff): 32 s on 16 vCPUs (Intel Xeon).", "r²SCAN single point with band energies, 2 runs (18 atoms, 36 k-points): 11 s (bands at 2 k-points) and 12 s (bands at 11 k-points) on 4 vCPUs (Intel Xeon).", "G₀W₀@r²SCAN quasiparticle energies without the basis correction, with their ground state (18 atoms, 32 k-points, 602 bands, 100 eV screening cutoff): 5.4 min on 4 vCPUs (Intel Xeon).", "G₀W₀@r²SCAN quasiparticle energies with the basis correction, with their ground state (18 atoms, 32 k-points, 406 bands, 100 eV screening cutoff): 5.6 min on 4 vCPUs (Intel Xeon).", "r²SCAN+SOC single point with band energies (18 atoms, 36 k-points, with a search for the band edges over many further k-points): 10 s on 16 vCPUs (AMD EPYC).", "Together these used 60 vCPU-minutes."]}}